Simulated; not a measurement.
{"material": "amorphous SiO₂/largely crystalline HfO₂ with an oxide layer of 75% Ge and 25% Ti", "family": "dipole layers between amorphous silica and largely crystalline hafnia", "design": {"dopant": "Ge", "codopant": "Ti", "share": 25}, "added_cations_1e14_per_cm2": {"Ge": 5.44, "Ti": 1.81}, "method": "Learned potentials made this structure. NEP89 quenched the two films, and PET-MAD relaxed them, and then, with every mass set to 25 u, melted the middle of the stack at 5000 K, held it at 3200 K for 4.5 ps, cooled it to 1400 K in 9 ps and then to 100 K, and relaxed it. r²SCAN at 500 eV (PAW, Γ point, dipole correction) then relaxed it for up to 12 steps, towards 0.12 eV/Å. Atoms tagged 0 stayed where the potentials put them, and those tagged 2 moved as one body. The undoped stacks' and crystalline oxides' values were calculated beforehand in the DFT code, with the same PAW files. A threshold shift is the vacuum step of a blank, which is the same stack with a layer of HfO₂, less this stack's.", "check_against_measurements": "This method missed its check: for six elements, differences between mean shifts were 0.32 V off, where 0.25 was allowed and predicting no change gives 0.44. That supports a large change's direction, and not its size. The other quantities are unchecked. No measured shift was compared for Ge. Measured with Ti alone, in other stacks: about +0.25 V for 1 nm of its oxide (Maeng et al., Applied Physics Letters 96, 082905, 2010).", "limits": "There is no silicon channel, gate metal or fixed charge, and the layer was put at the interface by hand. The potentials have no explicit long-range electrostatics. PET-MAD's energies favour large dipoles more than r²SCAN's do, so it probably exaggerates differences between layers. The slab's free faces can set its gap. The melt's height is fixed by an assumed volume for each oxide, which the added thickness mostly repeats.", "note": "This is one small glass. Its step scatters from glass to glass by 0.6 to 1.2 V, depending on the layer, so only the mean of many is a prediction. A state's shares are as the DFT code divides it among the atoms, and another division would give other shares.", "zero_of_the_shifts": "The blank only adds HfO₂ to HfO₂, which should shift nothing, yet its vacuum step lies 0.26 ± 0.05 V from that of the stack with no layer, for an unknown cause. So the zero of these shifts is unsure by about that much, and those from the blank were mostly more negative than the measured ones. This layer's mean shift is negative from the blank and positive from the stack with no layer, so the calculation doesn't show which way it moves a threshold.", "threshold_shift_of_all_cells_V": {"mean": -0.03, "standard_error": 0.064, "cells": 124, "mean_from_the_stack_with_no_layer": 0.237}, "r2SCAN": {"vacuum_step_hafnia_less_silica_eV": -1.664, "slab_gap_eV": 3.36, "highest_filled_state_shares": {"O": 0.94, "Si": 0.0, "Hf": 0.06, "Ti": 0.0, "Ge": 0.0}, "lowest_empty_state_shares": {"O": 0.21, "Si": 0.0, "Hf": 0.03, "Ti": 0.74, "Ge": 0.01}, "threshold_shift_V": 0.236, "largest_force_left_eV_per_angstrom": 0.108, "dopants": {"Ge": {"effective_coordination_number": 4.12, "oxygen_bond_angstrom": 1.768, "share_of_its_oxygens_on_Si": 0.38, "share_of_its_oxygens_on_Hf": 0.5}, "Ti": {"effective_coordination_number": 4.23, "oxygen_bond_angstrom": 1.854, "share_of_its_oxygens_on_Si": 0.0, "share_of_its_oxygens_on_Hf": 0.5}}, "Si_O_Si_bridges": 42, "oxygens_on_one_Si": 12, "O_O_bonds": 0}, "structure_from_the_learned_potentials": {"cell_angstrom": [10.5, 10.5, 29.0], "elements": "O Si Si Si O O O Si O O O Si Si O Si O Si Si Si O Si O O Si O O O Si Si O O O O O Si O O Si O O Si O O O O Si O O Si O O O O Si O Si O O O Si Si O O Si O O O O O O O O O O O O O O O Hf O O O Hf O O O Hf O O Hf O Hf O O O O Hf O O O Hf O O Hf O O Hf Hf Hf O O O Hf O Hf O O O O O Hf Hf Hf Hf O O O Hf Hf O O Hf O O O Hf Hf Hf O Hf O O O Ti O O O Ge O O Ge O Ge O O O O Ge O Ge O O O Ti Ge O O", "tags": "001111000001101110010001101001100011101001111100110101001111100011011110122121111112121212212111211222211221211221212212121221111222122211212221111111111111111111111111", "positions_angstrom": [[3.377, 3.662, 5.844], [4.443, 4.417, 6.828], [7.376, 6.922, 8.784], [9.799, 7.757, 14.018], [9.165, 8.612, 11.049], [8.573, 6.919, 14.654], [4.053, 10.207, 8.292], [3.452, 9.07, 7.289], [10.32, 10.194, 5.657], [0.429, 7.787, 6.94], [9.6, 4.135, 7.155], [5.849, 7.547, 11.365], [4.082, 9.701, 9.956], [0.727, 4.237, 5.2], [1.579, 0.433, 11.136], [2.566, 9.917, 10.405], [10.27, 7.438, 11.054], [1.226, 7.245, 8.289], [0.24, 4.218, 8.274], [0.195, 3.626, 17.812], [5.361, 7.169, 6.772], [0.87, 9.965, 8.112], [9.397, 2.346, 5.166], [8.384, 9.258, 9.818], [8.422, 4.458, 16.53], [4.699, 8.564, 6.385], [6.766, 1.001, 12.567], [9.644, 3.925, 5.568], [10.428, 0.563, 8.787], [0.043, 7.202, 12.656], [9.039, 0.112, 9.347], [4.219, 6.012, 6.705], [7.773, 5.666, 7.799], [6.551, 6.678, 5.78], [9.36, 4.536, 10.918], [4.024, 2.582, 10.767], [10.008, 3.748, 9.649], [0.819, 9.331, 6.612], [0.754, 9.903, 12.066], [2.749, 7.837, 8.127], [1.814, 3.294, 6.046], [8.386, 8.184, 8.589], [9.572, 6.07, 10.554], [6.189, 8.788, 12.398], [7.062, 6.965, 10.392], [1.386, 9.264, 15.59], [6.019, 4.172, 6.435], [0.948, 5.666, 8.385], [6.231, 10.262, 11.671], [4.83, 0.185, 11.01], [9.992, 1.498, 7.534], [0.763, 1.232, 9.981], [1.41, 1.772, 5.636], [4.03, 3.981, 9.927], [2.364, 9.515, 6.161], [7.235, 5.285, 6.29], [2.857, 8.774, 15.14], [2.605, 4.514, 10.605], [0.804, 7.746, 9.825], [6.598, 2.326, 13.498], [6.251, 4.739, 11.706], [4.112, 3.984, 8.352], [5.928, 7.349, 8.3], [10.37, 1.303, 5.952], [7.786, 4.348, 11.284], [10.182, 4.086, 12.247], [1.483, 3.366, 7.644], [6.988, 9.861, 10.295], [4.622, 8.181, 10.431], [5.829, 3.542, 12.741], [5.398, 4.73, 10.338], [8.346, 4.826, 5.173], [8.534, 4.081, 19.338], [3.422, 5.304, 22.016], [10.421, 0.053, 22.013], [4.109, 9.026, 17.914], [6.921, 7.832, 21.826], [5.162, 3.826, 20.113], [1.403, 9.61, 17.164], [3.476, 7.89, 19.649], [1.796, 9.178, 19.675], [6.972, 9.309, 18.448], [8.669, 9.232, 16.497], [10.422, 3.83, 23.402], [5.813, 8.535, 15.721], [8.67, 2.537, 23.773], [8.673, 1.561, 20.068], [1.672, 1.167, 22.296], [2.965, 6.851, 17.915], [5.171, 7.789, 23.781], [3.422, 3.829, 23.398], [2.048, 2.219, 16.264], [5.173, 1.166, 22.296], [0.21, 1.094, 18.191], [1.728, 6.628, 20.125], [5.27, 1.375, 20.143], [3.42, 2.578, 21.812], [6.788, 2.858, 19.674], [5.249, 6.133, 16.513], [1.676, 4.977, 23.832], [3.422, 0.051, 22.01], [8.672, 6.422, 22.313], [1.671, 2.536, 23.766], [6.9, 1.349, 17.99], [10.457, 7.765, 19.753], [8.672, 10.233, 23.83], [10.422, 5.306, 22.02], [6.814, 7.748, 19.74], [10.421, 9.086, 23.408], [8.652, 0.035, 17.948], [0.432, 8.009, 15.163], [5.172, 2.535, 23.768], [10.414, 2.582, 21.815], [1.692, 5.268, 18.22], [5.172, 4.976, 23.831], [7.51, 7.729, 16.148], [10.413, 7.833, 21.827], [8.669, 7.79, 23.788], [5.791, 6.199, 12.326], [6.92, 2.58, 21.813], [1.666, 3.894, 19.827], [8.671, 1.17, 22.298], [7.381, 2.714, 16.293], [5.174, 6.418, 22.309], [6.923, 3.829, 23.401], [10.276, 6.223, 18.261], [5.176, 6.661, 20.062], [8.647, 6.89, 20.263], [5.283, 10.482, 18.683], [3.422, 9.085, 23.405], [6.924, 5.305, 22.018], [1.673, 10.232, 23.827], [10.441, 2.631, 19.68], [5.171, 10.232, 23.828], [1.669, 7.79, 23.78], [8.674, 4.978, 23.834], [4.082, 7.822, 16.348], [3.462, 2.81, 19.738], [6.922, 9.084, 23.407], [1.584, 1.367, 20.177], [1.672, 6.419, 22.31], [6.923, 0.052, 22.013], [3.42, 7.83, 21.824], [5.128, 9.175, 20.163], [2.488, 3.722, 15.194], [1.98, 1.622, 12.173], [1.909, 5.087, 16.177], [3.495, 4.174, 18.165], [10.296, 10.465, 13.401], [0.23, 3.234, 14.857], [4.266, 3.766, 15.579], [4.79, 4.557, 17.033], [6.173, 3.676, 17.682], [9.681, 3.025, 13.515], [3.349, 1.015, 18.469], [0.794, 0.123, 14.843], [7.996, 3.097, 14.072], [8.99, 1.546, 16.419], [8.742, 5.282, 18.034], [9.556, 9.372, 19.256], [1.752, 0.132, 18.642], [7.573, 6.665, 17.951], [9.599, 1.43, 12.833], [9.134, 9.225, 13.685], [0.304, 2.319, 16.532], [2.711, 3.177, 11.841], [6.099, 1.922, 14.969], [2.658, 3.944, 13.37]]}, "structure_after_r2SCAN": {"cell_angstrom": [10.5, 10.5, 29.0], "elements": "O Si Si Si O O O Si O O O Si Si O Si O Si Si Si O Si O O Si O O O Si Si O O O O O Si O O Si O O Si O O O O Si O O Si O O O O Si O Si O O O Si Si O O Si O O O O O O O O O O O O O O O Hf O O O Hf O O O Hf O O Hf O Hf O O O O Hf O O O Hf O O Hf O O Hf Hf Hf O O O Hf O Hf O O O O O Hf Hf Hf Hf O O O Hf Hf O O Hf O O O Hf Hf Hf O Hf O O O Ti O O O Ge O O Ge O Ge O O O O Ge O Ge O O O Ti Ge O O", "tags": "001111000001101110010001101001100011101001111100110101001111100011011110122121111112121212212111211222211221211221212212121221111222122211212221111111111111111111111111", "positions_angstrom": [[3.377, 3.662, 5.844], [4.443, 4.417, 6.828], [7.38, 6.925, 8.778], [9.909, 7.684, 14.016], [9.202, 8.611, 11.047], [8.694, 6.816, 14.631], [4.053, 10.207, 8.292], [3.452, 9.07, 7.289], [10.32, 10.194, 5.657], [0.429, 7.787, 6.94], [9.6, 4.135, 7.155], [5.876, 7.569, 11.368], [4.104, 9.704, 9.951], [0.727, 4.237, 5.2], [1.605, 0.417, 11.139], [2.59, 9.92, 10.389], [10.298, 7.424, 11.045], [1.226, 7.245, 8.289], [0.24, 4.218, 8.274], [0.436, 3.422, 17.796], [5.361, 7.169, 6.772], [0.87, 9.965, 8.112], [9.397, 2.346, 5.166], [8.408, 9.244, 9.815], [8.666, 4.267, 16.505], [4.699, 8.564, 6.385], [6.828, 1.04, 12.5], [9.644, 3.925, 5.568], [10.428, 0.563, 8.787], [0.122, 7.168, 12.626], [9.045, 0.104, 9.342], [4.219, 6.012, 6.705], [7.773, 5.666, 7.799], [6.551, 6.678, 5.78], [9.373, 4.523, 10.917], [4.114, 2.604, 10.781], [10.008, 3.74, 9.643], [0.819, 9.331, 6.612], [0.851, 9.862, 12.101], [2.749, 7.837, 8.127], [1.814, 3.294, 6.046], [8.405, 8.172, 8.585], [9.58, 6.061, 10.561], [6.221, 8.823, 12.384], [7.08, 6.988, 10.388], [1.578, 9.11, 15.566], [6.019, 4.172, 6.435], [0.948, 5.666, 8.385], [6.264, 10.288, 11.64], [4.861, 0.203, 10.981], [9.992, 1.498, 7.534], [0.755, 1.206, 10.004], [1.41, 1.772, 5.636], [4.061, 3.994, 9.927], [2.364, 9.515, 6.161], [7.235, 5.285, 6.29], [3.035, 8.609, 15.084], [2.603, 4.469, 10.58], [0.822, 7.743, 9.822], [6.693, 2.33, 13.485], [6.278, 4.76, 11.722], [4.112, 3.984, 8.352], [5.928, 7.349, 8.3], [10.37, 1.303, 5.952], [7.799, 4.35, 11.267], [10.213, 4.045, 12.231], [1.483, 3.366, 7.644], [7.007, 9.847, 10.272], [4.638, 8.189, 10.441], [5.909, 3.569, 12.783], [5.399, 4.778, 10.365], [8.346, 4.826, 5.173], [8.78, 3.872, 19.311], [3.694, 5.072, 21.984], [10.693, -0.179, 21.981], [4.329, 8.828, 17.906], [7.192, 7.599, 21.794], [5.416, 3.603, 20.092], [1.649, 9.388, 17.154], [3.738, 7.674, 19.618], [2.063, 8.964, 19.655], [7.239, 9.116, 18.454], [8.875, 9.02, 16.493], [10.694, 3.598, 23.37], [5.994, 8.464, 15.757], [8.942, 2.304, 23.741], [8.94, 1.337, 20.028], [1.943, 0.934, 22.264], [3.22, 6.646, 17.889], [5.442, 7.556, 23.749], [3.694, 3.596, 23.366], [2.29, 2.1, 16.177], [5.445, 0.933, 22.264], [0.483, 0.901, 18.136], [1.989, 6.404, 20.091], [5.531, 1.158, 20.112], [3.692, 2.345, 21.78], [7.046, 2.65, 19.644], [5.522, 6.034, 16.54], [1.947, 4.744, 23.8], [3.693, -0.182, 21.978], [8.943, 6.19, 22.281], [1.942, 2.304, 23.734], [7.15, 1.162, 17.955], [10.72, 7.562, 19.718], [8.944, 10.001, 23.798], [10.694, 5.074, 21.988], [7.079, 7.532, 19.718], [10.692, 8.853, 23.376], [8.905, -0.16, 17.917], [0.58, 7.899, 15.125], [5.443, 2.303, 23.736], [10.686, 2.349, 21.783], [1.952, 5.065, 18.22], [5.444, 4.743, 23.799], [7.654, 7.559, 16.164], [10.684, 7.6, 21.795], [8.941, 7.558, 23.756], [5.832, 6.228, 12.343], [7.192, 2.347, 21.781], [1.929, 3.661, 19.802], [8.943, 0.937, 22.266], [7.604, 2.538, 16.268], [5.446, 6.185, 22.277], [7.195, 3.596, 23.369], [10.53, 6.016, 18.237], [5.445, 6.443, 20.032], [8.918, 6.677, 20.241], [5.534, 10.267, 18.655], [3.693, 8.852, 23.373], [7.195, 5.072, 21.986], [1.944, 9.999, 23.795], [10.7, 2.408, 19.642], [5.442, 9.999, 23.796], [1.941, 7.557, 23.748], [8.945, 4.745, 23.802], [4.272, 7.682, 16.31], [3.729, 2.602, 19.707], [7.194, 8.851, 23.375], [1.833, 1.132, 20.151], [1.944, 6.186, 22.278], [7.194, -0.181, 21.981], [3.691, 7.597, 21.792], [5.385, 8.965, 20.137], [2.695, 3.646, 15.163], [2.027, 1.613, 12.157], [2.084, 4.968, 16.169], [3.754, 3.981, 18.124], [10.426, 10.393, 13.466], [0.389, 3.127, 14.838], [4.48, 3.744, 15.511], [5.046, 4.433, 17.004], [6.395, 3.495, 17.643], [9.799, 2.977, 13.519], [3.596, 0.812, 18.435], [0.969, 0.009, 14.888], [8.112, 3.076, 14.053], [9.22, 1.364, 16.389], [8.998, 5.084, 18.01], [9.836, 9.169, 19.21], [2.003, -0.078, 18.617], [7.826, 6.465, 17.951], [9.696, 1.352, 12.923], [9.248, 9.164, 13.729], [0.543, 2.147, 16.477], [2.763, 3.154, 11.818], [6.257, 1.846, 14.955], [2.782, 3.928, 13.339]]}, "run_times": ["melt and quench of 2 cells with the learned potential PET-MAD, 64 runs (168 atoms): 2,478 to 6,967 s each on 4 vCPUs (AMD EPYC, Intel Xeon).", "r²SCAN relaxation, 127 runs (168 atoms): 91 to 1,007 s each on 16 vCPUs (AMD EPYC, Intel Xeon).", "HSE06 single point, 4 runs (168 atoms): 656 to 1,028 s each on 16 vCPUs (AMD EPYC, Intel Xeon)."]}